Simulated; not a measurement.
{"formula": "BaCu3As2", "space_group": "C2/m", "property": "orbital make-up of the electronic states", "method": {"name": "r²SCAN, with Löwdin's projections of the states", "program": "our DFT code", "known_error": "In our tests on 61 crystals, our DFT code and VASP agreed within 0.05 eV on a centre and 1 point on a share nine times in ten, but another choice of orbitals often changes a share by 10 to 60% of itself, and typically moves a centre by 0.1 eV, or by 0.3 for an early metal's d and 0.7 for a metal's p."}, "notes": ["Our DFT code projects the states on free atoms' orbitals, made orthogonal by Löwdin's method, and our own script averages over energy, so counts and shares are approximate.", "A shell's centre is the mean energy of the middle 80% of its filled states, over all its element's atoms, and its marks are the means around their 10% and 90% points. Its count includes its share of the bonds, so a formally empty shell has one too.", "Energies are from the Fermi level, and states are counted down to −12 eV, or −17 for Ba 5p, As 4s and As 4p. A shell may have gaps between its marks, so its centre is a mean and needn't be a level. Weight in a distant band can pull a mark far out, and the centre too.", "Densities of states are of both spins, and are converged to about 5%, except beside narrow peaks and in dips. Those at the Fermi level are averaged over about 0.1 eV, so beside a steep edge they take in its tail.", "The rest of the states lies in shells that aren't named, such as most elements' outer s, or in no orbital, as between the atoms. Most metals' empty p shells aren't projected on, so their neighbours' counts and shares take in part of that weight.", "The empty d shell of Ba is projected on for the shares, and not for the counts.", "The d shell of Ba is wide enough to take in part of the neighbours' states, so its weight at the Fermi level can be too high.", "These states are calculated without spin–orbit coupling, which would split Ba 5p."], "structure": {"cell": {"a": 15.667, "b": 4.076, "c": 7.927, "beta": 113.1}, "sites": [["Ba", "4i", 0.1379, 0, 0.0534], ["Cu", "4i", 0.0536, 0, 0.4087], ["Cu", "4i", 0.3083, 0, 0.5434], ["Cu", "4i", 0.4103, 0, 0.3752], ["As", "4i", 0.1962, 0, 0.6824], ["As", "4i", 0.4761, 0, 0.7617]], "relaxed_in": "r²SCAN", "starting_structure": "a calculated one from the Alexandria database"}, "values": {"filled_shells": {"Ba 5p": {"electrons_per_atom": 6.0, "centre_eV": -13.67, "lower_mark_eV": -14.1, "upper_mark_eV": -12.6}, "Cu 3d": {"electrons_per_atom": 9.8, "centre_eV": -2.95, "lower_mark_eV": -4.2, "upper_mark_eV": -1.7}, "As 4s": {"electrons_per_atom": 1.7, "centre_eV": -11.03, "lower_mark_eV": -12.5, "upper_mark_eV": -6.1}, "As 4p": {"electrons_per_atom": 4.4, "centre_eV": -3.11, "lower_mark_eV": -5.6, "upper_mark_eV": -0.6}}, "states_at_the_fermi_level_per_eV_per_atom": 0.33, "mean_states_per_eV_per_atom_in_ranges_from_the_fermi_level": {"−1.5 to 0 eV": 0.59, "−0.3 to 0 eV": 0.4, "0 to 0.3 eV": 0.31, "0 to 1.5 eV": 0.17}, "shares_at_the_fermi_level_percent": {"As 4p": 53, "Cu 3d": 27, "Ba 5d": 11, "As 4s": 2, "the rest": 8}, "states_at_the_fermi_level_per_eV_per_atom_of_its_element": {"Ba 5d": 0.23, "Cu 3d": 0.18, "As 4s": 0.015, "As 4p": 0.52}}, "ground_state": {"method": "r²SCAN", "program": "our DFT code", "energy_above_hull_meV_per_atom": 6, "magnetic_order": "none"}, "notes_on_the_results": {"notes": ["Within 1.5 eV of the Fermi level the density of states, per eV and atom and averaged over about 0.1 eV, is highest (0.78) at −1.30 eV. Within 1.5 eV of the Fermi level it is lowest (0.017) at +0.95 eV."]}, "run_times": {"this_property": ["Our DFT code, r²SCAN single point with density of states, 2 runs (12 atoms, 405 k-points, 2,601-point k-mesh for the density of states): 79 to 86 s each on 16 vCPUs (AMD EPYC).", "Of these, the runs added for the analysis of the shells (methods run: r²SCAN) used 23 vCPU-minutes.", "Of these, the runs added for the analysis of the Fermi level (methods run: r²SCAN) used 21 vCPU-minutes.", "A calculation may also rest on runs that weren't added for it."]}}